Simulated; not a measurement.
{"formula": "CuHg2AlS4", "space_group": "I-4", "property": "point defect", "of": {"defect": "Mn on Cu's site"}, "method": {"name": "r²SCAN supercell at one k-point, searched from several starting structures in PBEsol, corrected for its size, and set against HSE06's band edges", "program": "VASP 6.6.1, with our DFT code for the band edges and the permittivity, and pydefect 0.10.1 for the correction", "known_error": "Twenty-nine levels of Ti to Cu, nearly all in tetrahedral semiconductors, were 0.2 eV from measured ones on average, but both in gaps of over 3.5 eV were 0.8 too high; formation energies were 0.5 eV off for Schottky and Frenkel pairs, nearly all in halides, and a like calculation of neutral oxygen vacancies was 0.8 eV off."}, "notes": ["Charges from +4 to 0 were calculated, in a supercell of 48 atoms whose images lie 10.5 Å apart. There, at one mean-value k-point, away from Γ, VASP relaxed 23 defect structures with PBEsol, and then, with r²SCAN, the best at each charge that the defect held. A relaxation stops, often at its first step in the second functional, once it is predicted to gain under 4 meV more in the first or 8 meV in the second, and that gain is counted. One that runs out of steps may have up to 50 meV left. The size correction (after Kumagai and Oba) uses a static permittivity of 14.1 to 19.0 by axis, from our DFT code's perturbation theory with r²SCAN. That functional gives this crystal a direct gap of only 0.50 eV, so the permittivity is a rough one, from a coarse k-mesh that avoids the points of high symmetry.", "Where Mn has a partly filled d or f shell, its levels are less sure, since r²SCAN misplaces such a shell.", "Only the nearest neighbours are listed, so longer bonds may be left out.", "The remaining notes are on the crystal's structure and ground state.", "r²SCAN puts Cu's and Ag's filled d levels too high, so such a compound's gap is typically 0.6 to 1.1 eV too narrow, and can close."], "caution": "Some of these results are doubtful; see the notes after them.", "structure": {"cell": {"a": 5.648, "c": 10.938}, "sites": [["Cu", "2a", 0, 0, 0], ["Hg", "2b", 0, 0, 0.5], ["Hg", "2c", 0, 0.5, 0.25], ["Al", "2d", 0, 0.5, 0.75], ["S", "8g", 0.2057, 0.2531, 0.8745]], "relaxed_in": "r²SCAN", "starting_structure": "a calculated one from the Alexandria database"}, "values": {"host_band_gap_eV": 1.33, "stable_charges": [1, 0], "further_charges_may_be_stable": true, "transition_levels": [{"charges": "+1/0", "above_valence_band_eV": null, "below_conduction_band_eV": null}], "formation_energy_with_fermi_level_at_valence_band_top_eV": {"+1": -0.76, "0": null}, "formation_energy_with_fermi_level_in_mid_gap_eV": -0.1, "growth_for_these_energies": {"favours_the_defect": "most", "chemical_potentials_from_elements_at_0_K_eV": {"Mn": -1.76, "Cu": -0.42}, "in_equilibrium_with": ["the phases into which the crystal would decompose, in its place", "elemental Hg", "solid HgS from the Materials Project", "solid CuAlS₂ from the Materials Project", "solid MnS from the Materials Project", "solid HgAl₂S₄ from the Materials Project"]}, "unpaired_electrons": {"+1": 5}}, "ground_state": {"method": "r²SCAN", "program": "our DFT code", "energy_above_hull_meV_per_atom": 16, "magnetic_order": "none"}, "notes_on_the_results": {"notes": ["Aligned by the mean electrostatic potential, HSE06's valence-band top lies 0.64 eV below r²SCAN's, and its conduction-band bottom 0.18 eV above r²SCAN's, whose gap is 0.51 eV with the supercell's settings. These values leave out spin–orbit coupling, which narrows the ground state's gap by 0.03 eV. Unless it is said below, a deep level stays put while those edges move, so its depth changes by that edge's shift.", "The level (+1/0) isn't given: a further electron may well be held like the one before it, but this method can't show how deeply. It isn't known whether the defect can turn negative.", "At a charge of +1, with five unpaired electrons and 96% of the atoms' spin on one Mn, it has 4 S at 2.41 Å, where Cu had 4 S at 2.30 Å.", "These energies put the crystal 16 meV per atom above its competing phases of other formulas, which is within the functional's error, so it is taken as level with them, which narrows the chemical potentials' range or fixes them.", "These further numbers aren't settled. By r²SCAN's own states, at +4, +3, +2, +1 and 0, (+1/0) lies 2.65 eV inside the conduction band. A level so far inside a band says little of the defect, since one of its two states is then far from the lowest at its charge. A carrier in a wide orbital is counted from its band edge there, and moves with it from r²SCAN to HSE06. The energy of so spread an electron depends on the cell. At its one k-point, the perfect crystal's lowest empty level lies 0.92 eV above the conduction-band bottom.", "These numbers aren't settled, and are only for information. With the Fermi level at the valence-band top, the formation energy came out at 0.56 eV or less at a charge of 0. A bound isn't a run's energy, but that of the next charge with a weakly bound carrier added.", "With the Fermi level at the valence-band top, the formation energy is 2.37 eV at a charge of +4 and 1.99 eV at +3. By these runs those charges are never stable, and in a larger cell the defect may not keep them.", "Elemental Mn is taken as antiferromagnetic, body-centred cubic δ-Mn. That came out below α-Mn, the real form at room temperature, in the collinear magnetic orders that we calculated. With the Fermi level less than 0.76 eV above the valence-band top its energy is below zero, so it would form until it had pushed the Fermi level back."]}, "run_times": {"this_property": ["Our DFT code, r²SCAN single point (8 atoms, 4×4×4 k-mesh): 11 s on 4 vCPUs (Intel Xeon Platinum 8259CL).", "Our DFT code, HSE06 single point with band energies (8 atoms, 5×5×5 k-mesh, bands at 1 k-point): 36 s on 16 vCPUs (AMD EPYC).", "Our DFT code, r²SCAN single point with band energies (8 atoms, 5×5×5 k-mesh, bands at 4 k-points): 7 s on 4 vCPUs (Intel Xeon).", "Our DFT code, r²SCAN DFPT permittivity and Born charges with their ground state (8 atoms, 4×4×4 k-mesh): 10 min on 4 vCPUs (Intel Xeon Platinum 8259CL).", "Our DFT code, r²SCAN DFPT Γ-point phonons with their ground state (8 atoms, 4×4×4 k-mesh): 30 min on 4 vCPUs (Intel Xeon Platinum 8259CL).", "pydefect, finite-size charge corrections, 25 runs: 2 to 5 s each on 4 vCPUs, summing to 80 s.", "Its runs, timed or not, include those on the perfect crystal, and any on an element, but not those behind its hull of competing phases."]}}